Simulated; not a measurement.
{"formula": "C20H22Cl2N2O6PdS2", "space_group": "P-1", "property": "refractive index and optical absorption", "method": {"name": "r²SCAN+rVV10 by independent particles, moved to HSE06's gap, without excitons, local fields, phonons or spin–orbit coupling", "program": "dft", "known_error": "In our tests on three crystals of molecules or rare-gas atoms the refractive index was 6 to 9% too high, partly because their relaxed cells are denser than the measured ones."}, "notes": ["If this gap lies between the filled and the empty d levels of Pd, excitations within that shell can absorb light far below it.", "The onsets rest on HSE06's gap, which is too narrow in such crystals, and leave out excitons, which lower a real edge and so take back much of that error, or reverse it. In our two tests, that gap lay 0.3 and 0.4 eV above the measured edge of absorption.", "Coordinates of k are in the reciprocal axes of the conventional cell."], "caution": "The crystal's structure or ground state is in some doubt; see the notes after the results.", "values": {"refractive_index_at_long_wavelengths": 1.85, "electronic_permittivity": 3.42, "refractive_index_at_589_nm": 1.92, "refractive_index_at_589_nm_by_polarisation": {"at 33° from c": 1.69, "at 14° from b": 2.0, "at 45° from a": 2.06}, "birefringence_at_long_wavelengths": 0.305, "birefringence_at_589_nm": 0.366, "abbe_number": null, "onset_of_direct_absorption_at_1_per_μm_eV": 2.92, "onset_above_band_gap_eV": 0.37, "onset_of_direct_absorption_at_10_per_μm_eV": 3.12, "direct_absorption_at_589_nm_per_μm": 0, "efficiency_of_an_ideal_solar_cell_0.5_μm_thick_by_direct_absorption_percent": 4.9}, "structure": {"cell": {"a": 7.11, "b": 7.35, "c": 11.273, "alpha": 96.18, "beta": 102.74, "gamma": 90.2}, "sites": [["N", "2i", 0.2575, 0.2835, 0.5258], ["H", "2i", 0.0258, 0.8857, 0.777], ["H", "2i", 0.0836, 0.5404, 0.3209], ["H", "2i", 0.1386, 0.3593, 0.7465], ["H", "2i", 0.1383, 0.5709, 0.6773], ["H", "2i", 0.1811, 0.8477, 0.2101], ["H", "2i", 0.1815, 0.9326, 0.533], ["H", "2i", 0.3342, 0.7354, 0.0208], ["H", "2i", 0.3515, 0.774, 0.8701], ["H", "2i", 0.3922, 0.5507, 0.9192], ["H", "2i", 0.4013, 0.631, 0.3247], ["H", "2i", 0.4035, 0.7153, 0.6468], ["Pd", "1a", 0, 0, 0], ["C", "2i", 0.048, 0.1824, 0.1641], ["C", "2i", 0.0655, 0.4867, 0.728], ["C", "2i", 0.254, 0.2222, 0.2125], ["C", "2i", 0.3111, 0.6753, 0.926], ["C", "2i", 0.3203, 0.8959, 0.2665], ["C", "2i", 0.3199, 0.9784, 0.59], ["C", "2i", 0.3776, 0.08, 0.2743], ["C", "2i", 0.3818, 0.1595, 0.5985], ["C", "2i", 0.4411, 0.7744, 0.3301], ["C", "2i", 0.4423, 0.8592, 0.6541], ["O", "2i", 0.0961, 0.2262, 0.4697], ["O", "2i", 0.3198, 0.4382, 0.5227], ["O", "2i", 0.3285, 0.3715, 0.2059], ["S", "2i", 0.0615, 0.6083, 0.8745], ["Cl", "2i", 0.2245, 0.158, 0.9251]], "relaxed_in": "r²SCAN+rVV10", "starting_structure": "a measured one from the Crystallography Open Database"}, "ground_state": {"method": "r²SCAN+rVV10", "program": "dft", "energy_above_hull_meV_per_atom": 374, "magnetic_order": "none"}, "notes_on_the_results": {"notes": ["Every transition is moved up by 1.16 eV, which makes the least direct gap 2.56 eV, as in HSE06. That is also its band gap, to within 0.02 eV.", "The transition across r²SCAN+rVV10's least direct gap, at a point near k = (0.42, 0.33, −0.25), is forbidden or nearly so: its Kane energy 2|p|²/m is under 0.01 eV. No transition at that point up to 3.0 eV higher has a mean Kane energy of 1 eV.", "Direct absorption that is under 1 per μm, but can still matter in a thick piece, begins at the least direct gap of 2.56 eV.", "Some polarisation reaches 1 per μm at 2.87 eV, and at 3.05 eV all of them do, a spread of 0.18 eV. The first polarisation lies at 14° from c and the last at 33° from b, 81° apart.", "Up to 10 eV, the mean ε₂, smoothed by 0.1 eV, has 7 peaks, of which the lowest in energy and the most prominent are 1.0 at 3.2 eV, 3.8 at 4.7 eV, 2.9 at 5.9 eV and 4.1 at 6.8 eV.", "The mean index rises by 0.0790 from 656 to 486 nm, for an Abbe number of 11.7, which doesn't count, since the crystal absorbs at or near those wavelengths.", "Sunlight (AM1.5G) offers 5.6 mA/cm² above the band gap of 2.55 eV, of which a film 500 nm thick on a mirror, with no reflection at its front, absorbs 2.4. With only the radiative loss of a perfect absorber with that gap, a film's efficiency would be 4.9%.", "The remaining notes are on the crystal's structure and ground state.", "In our tests on crystals of molecules, so narrow a gap in r²SCAN+rVV10 was typically 25 to 40% narrower than HSE06's."]}, "run_times": {"this_property": ["HSE06 single point with band energies (55 atoms, 24 k-points, bands at 7 k-points): 45 s on 32 vCPUs (Intel Xeon).", "r²SCAN+rVV10 single point with independent-particle optics (55 atoms, 36 k-points, 18-point k-mesh for the optics, 237 bands, k·p interpolation between the k-points): 38 s on 16 vCPUs (AMD EPYC).", "r²SCAN+rVV10 single point with independent-particle optics (55 atoms, 36 k-points, 1 k-point for the optics, 72 empty bands): 35 s on 16 vCPUs (AMD EPYC).", "Together these used 43 vCPU-minutes."]}}